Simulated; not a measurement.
{"material": "amorphous SiO₂/largely crystalline HfO₂ with an oxide layer of 75% Ti and 25% Ta", "family": "dipole layers between amorphous silica and largely crystalline hafnia", "design": {"dopant": "Ti", "codopant": "Ta", "share": 25}, "added_cations_1e14_per_cm2": {"Ta": 1.81, "Ti": 5.44}, "method": "Learned potentials made this structure. NEP89 quenched the two films, and PET-MAD relaxed them, and then, with every mass set to 25 u, melted the middle of the stack at 5000 K, held it at 3200 K for 4.5 ps, cooled it to 1400 K in 9 ps and then to 100 K, and relaxed it. r²SCAN at 500 eV (PAW, Γ point, dipole correction) then relaxed it for up to 12 steps, towards 0.12 eV/Å. Atoms tagged 0 stayed where the potentials put them, and those tagged 2 moved as one body. The undoped stacks' and crystalline oxides' values were calculated beforehand in the DFT code, with the same PAW files. A threshold shift is the vacuum step of a blank, which is the same stack with a layer of HfO₂, less this stack's.", "check_against_measurements": "This method missed its check: for six elements, differences between mean shifts were 0.32 V off, where 0.25 was allowed and predicting no change gives 0.44. That supports a large change's direction, and not its size. The other quantities are unchecked. Measured with Ti alone, in other stacks: about +0.25 V for 1 nm of its oxide (Maeng et al., Applied Physics Letters 96, 082905, 2010).", "limits": "There is no silicon channel, gate metal or fixed charge, and the layer was put at the interface by hand. The potentials have no explicit long-range electrostatics. PET-MAD's energies favour large dipoles more than r²SCAN's do, so it probably exaggerates differences between layers. The slab's free faces can set its gap. The melt's height is fixed by an assumed volume for each oxide, which the added thickness mostly repeats.", "note": "This is one small glass. Its step scatters from glass to glass by 0.6 to 1.2 V, depending on the layer, so only the mean of many is a prediction. A state's shares are as the DFT code divides it among the atoms, and another division would give other shares.", "zero_of_the_shifts": "The blank only adds HfO₂ to HfO₂, which should shift nothing, yet its vacuum step lies 0.26 ± 0.05 V from that of the stack with no layer, for an unknown cause. So the zero of these shifts is unsure by about that much, and those from the blank were mostly more negative than the measured ones.", "threshold_shift_of_all_cells_V": {"mean": -0.002, "standard_error": 0.066, "cells": 128, "mean_from_the_stack_with_no_layer": 0.263}, "r2SCAN": {"vacuum_step_hafnia_less_silica_eV": -1.678, "slab_gap_eV": 3.213, "highest_filled_state_shares": {"O": 0.93, "Si": 0.0, "Hf": 0.06, "Ti": 0.01, "Ta": 0.0}, "lowest_empty_state_shares": {"O": 0.2, "Si": 0.0, "Hf": 0.05, "Ti": 0.75, "Ta": 0.0}, "threshold_shift_V": 0.449, "largest_force_left_eV_per_angstrom": 0.693, "dopants": {"Ta": {"effective_coordination_number": 5.62, "oxygen_bond_angstrom": 1.973, "share_of_its_oxygens_on_Si": 0.5, "share_of_its_oxygens_on_Hf": 0.25}, "Ti": {"effective_coordination_number": 4.41, "oxygen_bond_angstrom": 1.882, "share_of_its_oxygens_on_Si": 0.26, "share_of_its_oxygens_on_Hf": 0.59}}, "Si_O_Si_bridges": 41, "oxygens_on_one_Si": 14, "O_O_bonds": 0}, "structure_from_the_learned_potentials": {"cell_angstrom": [10.5, 10.5, 29.0], "elements": "O Si O O Si Si O O O O O Si O Si O Si O O Si O O O O Si Si O Si O Si O Si O O O Si Si O O Si O O O Si O Si O Si Si Si O O O Si Si O O O Si O O O O O O O Si O O O O O O O O O Hf Hf O O O O O O O O Hf O O O O O O O Hf O O O O O O Hf Hf O O O O Hf O Hf Hf O O O Hf Hf O O O O Hf O O O Hf O Hf O O O Hf Hf Hf O Hf O Hf O Hf Hf Hf Hf O O Hf O O O O O O O O O O O O O Ti O O Ti Ti Ti Ti Ta O O Ta Ti", "tags": "1000001100100110001011011011110010101011100100010011000011100010000010102122111222221221122212122111122111111221111212211121222222222211112211111111111111111111111111111", "positions_angstrom": [[8.42, 9.422, 9.612], [5.124, 1.172, 6.206], [5.323, 3.706, 8.544], [8.865, 1.651, 5.909], [7.66, 2.62, 6.428], [10.136, 1.412, 6.879], [4.506, 0.757, 12.708], [3.576, 0.499, 10.328], [8.237, 4.099, 6.176], [4.528, 6.225, 8.55], [1.92, 6.864, 14.456], [8.641, 9.618, 8.036], [7.549, 8.554, 5.184], [9.255, 10.259, 13.578], [2.9, 2.693, 11.69], [0.167, 6.698, 8.57], [8.772, 8.165, 7.334], [3.753, 8.69, 9.011], [2.801, 9.936, 9.388], [9.89, 0.076, 7.758], [8.87, 2.336, 10.349], [1.862, 0.436, 12.318], [0.75, 8.021, 7.774], [9.656, 6.92, 11.651], [0.756, 0.014, 11.199], [2.434, 0.303, 8.07], [7.341, 8.574, 10.489], [8.197, 7.618, 11.469], [2.144, 3.959, 11.011], [3.215, 4.468, 9.914], [5.025, 7.752, 8.595], [9.002, 6.321, 5.366], [6.27, 1.852, 10.266], [10.246, 2.674, 7.908], [4.156, 6.89, 16.682], [6.013, 2.256, 8.741], [0.245, 7.491, 12.727], [3.163, 4.462, 7.147], [10.3, 2.498, 9.598], [1.74, 4.931, 12.262], [6.377, 9.589, 11.285], [3.552, 1.296, 5.826], [1.809, 5.321, 6.844], [9.904, 10.268, 12.069], [9.44, 5.14, 6.394], [1.423, 5.681, 8.398], [2.34, 0.419, 6.46], [7.496, 2.359, 11.213], [8.935, 7.883, 5.726], [7.305, 10.165, 7.312], [1.511, 9.383, 10.269], [0.363, 1.703, 16.431], [4.047, 4.688, 8.539], [1.264, 8.144, 6.225], [5.156, 1.198, 7.844], [0.493, 4.634, 6.124], [6.312, 7.76, 9.568], [3.25, 1.13, 11.786], [0.54, 1.142, 10.068], [9.471, 5.82, 7.872], [0.996, 1.225, 6.054], [10.416, 8.448, 5.321], [7.337, 3.899, 11.624], [2.024, 6.709, 5.978], [6.22, 2.295, 5.716], [6.49, 9.203, 6.263], [7.465, 2.416, 8.032], [5.609, 8.139, 7.119], [10.282, 6.884, 10.133], [2.268, 9.375, 5.938], [0.73, 3.655, 10.235], [5.518, 10.246, 5.529], [4.567, 5.183, 23.766], [3.366, 1.385, 19.575], [7.051, 10.432, 21.998], [8.526, 3.433, 23.385], [9.222, 7.13, 19.679], [5.644, 8.783, 20.198], [4.406, 8.486, 16.621], [1.802, 3.429, 21.999], [4.569, 8.681, 23.762], [7.048, 3.434, 22.002], [9.774, 3.441, 21.798], [4.57, 1.682, 23.763], [3.095, 1.102, 16.855], [5.936, 5.183, 22.292], [4.527, 10.434, 21.805], [2.641, 6.659, 19.601], [5.942, 0.649, 14.923], [1.802, 6.929, 22.001], [2.127, 1.677, 23.813], [9.821, 1.685, 23.751], [5.512, 0.187, 17.961], [0.688, 5.18, 22.284], [7.804, 6.917, 18.286], [7.381, 8.684, 23.814], [2.126, 5.177, 23.814], [0.508, 1.836, 20.044], [2.969, 3.749, 18.625], [5.813, 1.538, 20.151], [1.829, 1.854, 18.215], [0.691, 8.678, 22.282], [4.523, 6.935, 21.807], [5.509, 5.195, 20.117], [9.062, 1.027, 14.579], [2.88, 9.682, 14.684], [7.033, 1.516, 18.138], [5.967, 3.272, 18.256], [9.702, 3.405, 16.132], [0.692, 1.679, 22.281], [7.382, 1.682, 23.812], [2.602, 6.645, 17.113], [8.498, 8.955, 19.857], [9.7, 10.469, 19.633], [4.555, 3.163, 19.702], [2.127, 8.681, 23.813], [8.858, 10.487, 17.535], [7.05, 6.932, 22.003], [1.804, 10.43, 21.996], [1.633, 5.33, 18.453], [8.624, 4.112, 17.761], [8.32, 5.125, 20.065], [9.82, 5.185, 23.758], [9.648, 3.542, 19.639], [9.822, 8.681, 23.754], [8.527, 6.931, 23.386], [4.522, 3.438, 21.808], [9.774, 6.934, 21.797], [7.38, 5.182, 23.816], [3.272, 3.428, 23.392], [8.528, 10.431, 23.383], [5.939, 1.682, 22.291], [9.777, 10.433, 21.797], [3.274, 10.429, 23.389], [0.515, 8.705, 20.113], [7.012, 5.2, 18.506], [1.045, 8.868, 16.483], [4.527, 7.154, 19.735], [3.274, 6.928, 23.392], [5.94, 8.683, 22.291], [1.617, 8.405, 18.419], [8.491, 1.74, 19.502], [0.526, 5.016, 20.157], [4.304, 10.346, 15.968], [5.334, 8.665, 13.804], [0.826, 10.446, 18.27], [0.531, 3.599, 17.962], [10.315, 9.516, 14.586], [6.279, 3.5, 14.119], [3.414, 9.066, 19.143], [4.625, 6.161, 15.337], [0.21, 6.861, 18.289], [9.358, 5.524, 12.52], [8.671, 3.561, 14.362], [7.713, 2.214, 16.391], [0.307, 4.743, 15.125], [5.928, 5.875, 12.749], [7.292, 2.092, 14.599], [7.344, 1.433, 12.578], [5.1, 6.331, 17.924], [0.77, 5.724, 13.59], [5.834, 6.886, 14.18], [1.492, 8.595, 14.665], [4.641, 10.399, 19.67], [6.086, 10.191, 13.045], [7.439, 6.22, 14.697], [7.848, 9.493, 13.54], [7.51, 4.794, 13.312], [10.257, 10.471, 16.414]]}, "structure_after_r2SCAN": {"cell_angstrom": [10.5, 10.5, 29.0], "elements": "O Si O O Si Si O O O O O Si O Si O Si O O Si O O O O Si Si O Si O Si O Si O O O Si Si O O Si O O O Si O Si O Si Si Si O O O Si Si O O O Si O O O O O O O Si O O O O O O O O O Hf Hf O O O O O O O O Hf O O O O O O O Hf O O O O O O Hf Hf O O O O Hf O Hf Hf O O O Hf Hf O O O O Hf O O O Hf O Hf O O O Hf Hf Hf O Hf O Hf O Hf Hf Hf Hf O O Hf O O O O O O O O O O O O O Ti O O Ti Ti Ti Ti Ta O O Ta Ti", "tags": "1000001100100110001011011011110010101011100100010011000011100010000010102122111222221221122212122111122111111221111212211121222222222211112211111111111111111111111111111", "positions_angstrom": [[8.359, 9.527, 9.608], [5.124, 1.172, 6.206], [5.323, 3.706, 8.544], [8.865, 1.651, 5.909], [7.66, 2.62, 6.428], [10.136, 1.412, 6.879], [4.602, 0.959, 12.614], [3.578, 0.523, 10.328], [8.237, 4.099, 6.176], [4.528, 6.225, 8.55], [2.425, 7.498, 14.078], [8.641, 9.618, 8.036], [7.549, 8.554, 5.184], [9.397, 10.254, 13.576], [2.779, 2.704, 11.725], [0.167, 6.698, 8.57], [8.772, 8.165, 7.334], [3.753, 8.69, 9.011], [2.813, 9.944, 9.378], [9.89, 0.076, 7.758], [8.897, 2.511, 10.329], [1.921, 0.348, 12.331], [0.75, 8.021, 7.774], [9.7, 6.986, 11.561], [0.773, 0.033, 11.178], [2.434, 0.303, 8.07], [7.325, 8.667, 10.52], [8.289, 7.767, 11.438], [2.156, 4.025, 11.005], [3.26, 4.427, 9.914], [5.025, 7.752, 8.595], [9.002, 6.321, 5.366], [6.316, 1.921, 10.281], [10.246, 2.674, 7.908], [4.688, 7.235, 16.492], [6.013, 2.256, 8.741], [0.265, 7.622, 12.599], [3.163, 4.462, 7.147], [10.334, 2.573, 9.597], [1.919, 5.137, 12.155], [6.435, 9.628, 11.476], [3.552, 1.296, 5.826], [1.809, 5.321, 6.844], [9.917, 10.302, 12.024], [9.44, 5.14, 6.394], [1.423, 5.681, 8.398], [2.34, 0.419, 6.46], [7.529, 2.569, 11.172], [8.935, 7.883, 5.726], [7.305, 10.165, 7.312], [1.502, 9.418, 10.226], [0.711, 2.141, 16.018], [4.047, 4.688, 8.539], [1.264, 8.144, 6.225], [5.156, 1.198, 7.844], [0.493, 4.634, 6.124], [6.268, 7.856, 9.624], [3.243, 1.174, 11.776], [0.571, 1.228, 10.118], [9.471, 5.82, 7.872], [0.996, 1.225, 6.054], [10.416, 8.448, 5.321], [7.262, 4.082, 11.595], [2.024, 6.709, 5.978], [6.22, 2.295, 5.716], [6.49, 9.203, 6.263], [7.465, 2.416, 8.032], [5.609, 8.139, 7.119], [10.313, 6.996, 10.075], [2.268, 9.375, 5.938], [0.746, 3.748, 10.226], [5.518, 10.246, 5.529], [5.265, 5.757, 23.551], [4.023, 1.996, 19.455], [7.75, 11.006, 21.783], [9.224, 4.006, 23.17], [9.936, 7.636, 19.451], [6.334, 9.331, 19.972], [4.273, 8.824, 16.829], [2.5, 4.003, 21.784], [5.267, 9.255, 23.547], [7.747, 4.007, 21.787], [10.472, 4.015, 21.583], [5.268, 2.256, 23.548], [3.647, 1.555, 16.777], [6.635, 5.757, 22.078], [5.225, 11.008, 21.59], [3.303, 7.312, 19.066], [6.284, 1.161, 14.881], [2.5, 7.503, 21.786], [2.825, 2.251, 23.598], [10.52, 2.258, 23.536], [6.086, 0.625, 17.806], [1.386, 5.753, 22.069], [8.529, 7.453, 18.04], [8.079, 9.257, 23.598], [2.824, 5.751, 23.599], [1.167, 2.379, 19.891], [3.559, 4.286, 18.541], [6.482, 2.106, 19.95], [2.482, 2.368, 18.152], [1.389, 9.252, 22.067], [5.221, 7.508, 21.592], [6.15, 5.794, 19.912], [9.202, 1.086, 14.479], [3.281, 10.362, 14.7], [7.614, 1.981, 18.051], [6.62, 3.818, 18.077], [10.188, 3.92, 15.914], [1.39, 2.252, 22.066], [8.08, 2.255, 23.597], [3.315, 6.394, 16.555], [9.184, 9.435, 19.727], [10.312, 10.997, 19.457], [5.204, 3.764, 19.502], [2.825, 9.254, 23.598], [9.334, 10.984, 17.455], [7.749, 7.506, 21.788], [2.502, 11.004, 21.781], [2.215, 5.801, 18.094], [9.247, 4.674, 17.564], [8.952, 5.672, 19.865], [10.518, 5.758, 23.543], [10.287, 4.093, 19.447], [10.52, 9.255, 23.538], [9.226, 7.504, 23.171], [5.22, 4.011, 21.592], [10.472, 7.507, 21.582], [8.078, 5.756, 23.601], [3.97, 4.002, 23.176], [9.226, 11.004, 23.168], [6.637, 2.255, 22.076], [10.475, 11.007, 21.582], [3.972, 11.002, 23.174], [1.192, 9.276, 19.908], [7.66, 5.773, 18.294], [1.546, 9.382, 16.347], [5.176, 7.741, 19.52], [3.972, 7.502, 23.176], [6.638, 9.256, 22.076], [2.301, 9.004, 18.221], [9.14, 2.298, 19.339], [1.161, 5.589, 19.92], [4.793, 10.688, 15.983], [5.6, 9.331, 14.308], [1.361, 11.038, 18.056], [1.137, 4.017, 17.729], [10.638, 9.716, 14.51], [6.661, 3.877, 14.202], [3.944, 9.757, 19.292], [5.506, 6.919, 15.168], [0.917, 7.44, 18.034], [9.455, 5.55, 12.249], [9.117, 3.791, 14.163], [8.284, 2.68, 16.312], [0.701, 5.354, 14.989], [6.466, 6.498, 12.771], [7.756, 2.444, 14.584], [7.504, 1.643, 12.557], [5.767, 6.912, 17.724], [1.231, 6.238, 13.467], [6.801, 7.641, 14.114], [1.991, 9.198, 14.551], [5.249, 10.944, 19.572], [6.241, 10.617, 13.082], [8.144, 6.529, 14.604], [7.982, 9.454, 13.626], [7.757, 5.09, 13.208], [10.663, 10.943, 16.236]]}, "run_times": ["melt and quench of 2 cells with the learned potential PET-MAD, 64 runs (169 atoms): 2,321 to 8,262 s each on 4 vCPUs (AMD EPYC, Intel Xeon).", "r²SCAN relaxation, 128 runs (169 atoms): 108 to 1,834 s each on 16 vCPUs (AMD EPYC, Intel Xeon).", "HSE06 single point, 4 runs (169 atoms): 456 to 996 s each on 16 vCPUs (AMD EPYC, Intel Xeon)."]}